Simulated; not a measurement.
{"property": "capture of carriers at a defect's level", "host": "wurtzite GaN", "formula": "GaN", "space_group": "P6_3mc", "defect": "an interstitial Ag", "symbol": "Ag_i", "level": "(+2/+1)", "series": ["Capture at the levels of Ag_i in wurtzite GaN", "Capture at the (+2/+1) level of Ag_i in wurtzite GaN, alone and with a neighbouring defect", "Capture at the (+2/+1) level of interstitials in wurtzite GaN", "Capture at the (+2/+1) level of interstitial Ag, in several hosts"], "method": "Every value is calculated by DFT, and not measured, in our plane-wave PAW DFT code. Each is under its method's name: the screened hybrid HSE06; DD-r²SCAN, which is r²SCAN with a share of 1/ε∞ = 0.184 of unscreened exact exchange; the middle-range hybrid HISS; or plain r²SCAN, whose gap is too narrow. The cell has 156 sites, on r²SCAN's lattice, with one mean-value k-point and smooth cutoffs centred on 480 eV (HSE06 and HISS) and 510 eV (DD-r²SCAN and r²SCAN). Each charge's start came from a search of many sites, shapes and spins in r²SCAN and HSE06. HSE06 relaxed those starts. To find two states that a downhill path joins, one charge's structure is then given the other charge and relaxed. Each method relaxed both states at those spins, and followed each along the line through the minima, with closed shells kept unpolarised. Lower electronic states were searched for at both minima's structures, and not at the other points. The points take a looser SCF tolerance than the default, which moved a test's energy by under 0.2 meV. Where the carrier leaves its orbital on the defect, the difference of the two curves is extended as a straight line. Levels have Kumagai and Oba's correction (Phys. Rev. B 89, 195205), and count from that method's own band edges. The ions beyond the cell are added, as a second vibration that a point charge displaces, to the relaxation energies, Huang–Rhys factors, light, barriers and cross-sections. Cross-sections follow Alkauskas, Yan and Van de Walle (Phys. Rev. B 90, 075202), on each method's anharmonic curves. All take HSE06's electron–phonon coupling with the bands within 26 meV of the edge, uncorrected for the cell's charge, and a point charge's Sommerfeld factor at HSE06's harmonic mean mass. That analysis is by our own code. There is no spin–orbit coupling, dispersion term, vibrational entropy or narrowing of the gap by vibrations.", "lab_check": {"result": "This kind missed most of the marks that were set before it was compared with measurements. Only its levels passed. The figures are HSE06's, mostly for Si, Ge and GaN, and no gate oxide or silicon nitride was checked.", "levels": "Passed in HSE06 and DD-r²SCAN, and missed in the other two. 55 of 57 were found, and missed by 0.13 eV on average (10% of the gap), and by up to 0.67. DD-r²SCAN's missed by 0.13, HISS's by 0.18 and r²SCAN's by 0.28. Differences within a host missed by 0.14 eV, which is 90% of their mean size, though those over 0.2 eV had the right sign in 93% of pairs. The only three in oxides (Ga₂O₃ and ZnO) were all about 0.4 eV too shallow (34 to 71% of their depth). HSE06's gaps of GaN and AlN are 8% too narrow, and the other hybrids' 5 to 16% too wide. Oxides' gaps may be further off.", "relaxation_energies": "Missed. 20 were too large by 0.17 eV on average (53% of the measured mean), as an offset and not a factor, and the other hybrids' were larger still. In GaN about 0.07 eV of that comes from how the measured ones are defined. Changes within a host were good to 28%, and those over 0.1 eV had the right sign in 96% of pairs. Ten phonon energies were 37% too low, largely as they leave out the ions beyond the cell.", "light": "Missed. All 16 energies were too low, by 0.45 eV on average (17%; DD-r²SCAN's missed by 12% and HISS's by 11%) and by up to 1.3 in ZnO, though changes over 0.2 eV within a host all had the right sign. Ten widths in GaN were within 11% on average, but their order was unreliable.", "cross_sections": "Missed badly. 30 of 44 got a value. The 16 that release under three times their relaxation energy were off by a median factor of 10, and by up to 10⁵. The other 14 were off by a median factor of about 6,000, and by up to 10¹⁰ or more, nearly all too low, as were all 7 at attractive centres.", "barriers": "Missed. The cross-sections' own had a value for only 11, which missed by 0.02 eV on average, or as much as their size. Of the 16 classical barriers on the curves, 8 were under 0.1 eV, and the rest were 0.12 to 2.3 eV. So a high barrier or a small cross-section here doesn't show that the real capture is slow."}, "known_error": "A random sample, of 69 levels of 25 defects, was repeated in HSE06 in a cell about twice as large, at one k-point. In gaps over 2 eV the levels moved by 0.3% of the gap on average, the relaxation energies by 1.5% of their mean and the barriers by 5% of theirs. In narrower gaps those were 1.3%, 7% and 27%, the last mostly in a few cases. Cross-sections typically moved under twofold, but at worst by over 10⁵ (in Ge). By the later, fuller set of those repeats, about one in nine distances between the minima, and one in seven Huang–Rhys factors, moved by 10% or more. Searching 26 crossings in all coordinates changed their barriers by about 20% of their mean, and lowered 5 by over 0.1 eV. In a small cell, VASP's HSE06 repeated 172 sums of the two relaxation energies to 0.3% of their mean in the wider gaps, and to 0.5% in the narrower. In one more it ended in another electronic state, and was 55% higher. A barrier that rests on an extended curve is rough. Searching 47 defects again, with three times the random moves, found a state that was over 0.1 eV lower at 5 of their 154 stable charges (3%), all in oxides.", "definitions": "Q is the mass-weighted distance along the straight line from the higher charge's minimum (x = 0) to the lower's (x = 1). A charge's relaxation energy is its energy at the other's structure above its own minimum. Its phonon energy is from the cell's curvature along Q about that minimum, and its Huang–Rhys factor counts the phonons in its relaxation. A barrier on the curves is the least classical energy at which the two states meet, with the carrier at its band's edge. Tunnelling or a crossing off the line can make a real activation energy far lower, and a repulsive centre's field adds to it. Marcus's is (released − λ)²/4λ, for the mean relaxation energy λ, where the two are within twofold. A capture is inverted if it releases more than the final charge's relaxation energy. Light's energies are vertical ones, between the level and that band's edge. They're given where they lie in the gap and both charges keep the carrier on the defect, and don't show that it glows. A width is at half height, for a Gaussian. It takes one vibration along the line for all those in the cell, and so is narrower than they would give wherever soft and stiff ones both take part. A cross-section is for direct capture by many phonons alone, into one final structure, and is the coefficient over √(3kT/m), with the density-of-states mass. It leaves out capture through excited or hydrogen-like states, other vibrations, Auger capture and light, so a real one can be far larger. The carrier is taken to be in its band, though many oxides trap holes by themselves. A host's atom between the sites, with an empty site beside it, has sometimes just swung aside by about 1 Å, with its bonds whole. A small v is a vacancy.", "notes_with_values_in_HSE06_unless_they_name_another_method": ["Some of these results are doubtful; see the notes after them."], "band_gap_eV": {"HSE06": 3.21, "DD-r²SCAN": 3.69, "HISS": 4.06, "r²SCAN": 2.36}, "level_above_valence_band_eV": {"HSE06": 0.25, "DD-r²SCAN": 0.51, "HISS": 0.58, "r²SCAN": -0.14}, "distance_between_the_minima_u½Å": {"HSE06": 2.05, "DD-r²SCAN": 2.09, "HISS": 2.06, "r²SCAN": 1.96}, "longest_move_of_an_atom_Å": {"HSE06": 0.13, "DD-r²SCAN": 0.13, "HISS": 0.13, "r²SCAN": 0.13}, "part_of_each_relaxation_energy_from_ions_beyond_the_cell_eV": 0.14, "states": [{"charge": 2, "net_spin_μB": 1, "structure_in_HSE06": "One Ga lies between the sites, with 4 N at 1.85 to 2.11 Å, 1 Ag at 2.35 Å and 3 Ga at 2.58 to 2.67 Å. One Ag lies between the sites, with 5 N at 2.07 to 2.45 Å and 5 Ga at 2.35 to 2.57 Å. A 4-fold site of Ga is empty, 1.01 Å from the Ga and 1.53 Å from the Ag. Those two atoms are 2.35 Å apart.", "relaxation_is_a_rough_one_from_an_extended_curve_in": "r²SCAN", "relaxation_energy_eV": {"HSE06": 0.47, "DD-r²SCAN": 0.5, "HISS": 0.56, "r²SCAN": 0.36}, "phonon_energy_meV": {"HSE06": 26, "DD-r²SCAN": 26, "HISS": 29, "r²SCAN": 23}, "Huang_Rhys_factor": {"HSE06": 14.0, "DD-r²SCAN": 15.0, "HISS": 16.0, "r²SCAN": 11.0}}, {"charge": 1, "net_spin_μB": 0, "structure_in_HSE06": "One Ga lies between the sites, with 4 N at 1.86 to 2.10 Å, 1 Ag at 2.29 Å and 3 Ga at 2.57 to 2.67 Å. One Ag lies between the sites, with 5 N at 2.06 to 2.54 Å and 5 Ga at 2.29 to 2.57 Å. A 4-fold site of Ga is empty, 1.04 Å from the Ga and 1.42 Å from the Ag. Those two atoms are 2.29 Å apart.", "relaxation_energy_eV": {"HSE06": 0.5, "DD-r²SCAN": 0.53, "HISS": 0.6, "r²SCAN": 0.41}, "phonon_energy_meV": {"HSE06": 27, "DD-r²SCAN": 28, "HISS": 31, "r²SCAN": 24}, "Huang_Rhys_factor": {"HSE06": 15.0, "DD-r²SCAN": 16.0, "HISS": 16.0, "r²SCAN": 13.0}}], "electron_capture": {"reaction": "Ag_i(+2) + e⁻ → Ag_i(+1)", "centre": "attractive", "energy_released_eV": {"HSE06": 2.97, "DD-r²SCAN": 3.18, "HISS": 3.48, "r²SCAN": 2.5}, "barrier_on_the_curves_eV": {"HSE06": "over 2.5", "DD-r²SCAN": "over 2.5", "HISS": "over 2.5", "r²SCAN": "over 2.5"}, "Marcus's_barrier_eV": {"HSE06": "over 2.5", "DD-r²SCAN": "over 2.5", "HISS": "over 2.5", "r²SCAN": "over 2.5"}, "emitted_light_eV": {"HSE06": 2.47, "DD-r²SCAN": 2.65, "HISS": 2.88, "r²SCAN": 2.09}, "its_width_at_0_K_eV": {"HSE06": 0.35, "DD-r²SCAN": 0.36, "HISS": 0.39, "r²SCAN": 0.33}, "absorbed_light_that_frees_the_carrier_eV": {"DD-r²SCAN": 3.68, "HISS": 4.04}, "doubts_on_the_cross_section": "In HSE06 the capture releases over three times its relaxation energy, where one vibration gives far too little, and other routes usually take over. An attractive centre often captures much faster through its hydrogen-like states.", "direct_multiphonon_cross_section_at_300_K_cm²": {"HSE06": "under 1e-24", "DD-r²SCAN": "under 1e-24", "HISS": "under 1e-24", "r²SCAN": "under 1e-24"}, "in_HSE06": {"coupling_eV_per_u½Å": 0.0064, "coupling_taken_at": "Ag_i(+1)", "Sommerfeld_factor_at_300_K": 15.0}}, "hole_capture": {"reaction": "Ag_i(+1) + h⁺ → Ag_i(+2)", "centre": "repulsive", "energy_released_eV": {"HSE06": 0.25, "DD-r²SCAN": 0.51, "HISS": 0.58, "r²SCAN": -0.14}, "barrier_on_the_curves_eV": {"HSE06": 0.03, "DD-r²SCAN": 0.0, "HISS": 0.0}, "Marcus's_barrier_eV": {"HSE06": 0.03, "DD-r²SCAN": 0.0, "HISS": 0.0, "r²SCAN": 0.18}, "absorbed_light_that_frees_the_carrier_eV": {"HSE06": 0.75, "DD-r²SCAN": 1.04, "HISS": 1.18, "r²SCAN": 0.28}, "direct_multiphonon_cross_section_at_300_K_cm²": {"HSE06": 5.8e-18, "DD-r²SCAN": 2e-17, "HISS": 1.9e-17, "r²SCAN": 3.4e-21}, "its_range_among_the_hybrids_in_decades": 0.5, "in_HSE06": {"coupling_eV_per_u½Å": 0.014, "coupling_taken_at": "Ag_i(+2)", "Sommerfeld_factor_at_300_K": 0.0056, "coefficient_at_300_K_cm³_per_s": 5.8e-11, "cross_section_cm²": {"150 K": 1.2e-18, "450 K": 1.2e-17}, "its_activation_energy_near_300_K_eV": 0.05}}, "agreement_between_methods": {"the_level_lies": {"in the gap's lower half": "HSE06, DD-r²SCAN and HISS", "outside the gap": "r²SCAN"}, "the_lower_barrier_on_the_curves_is": {"the hole's": "HSE06, DD-r²SCAN, HISS and r²SCAN"}, "the_electron's_capture_is": {"inverted": "HSE06, DD-r²SCAN, HISS and r²SCAN"}, "the_hole's_capture_is": {"not inverted": "HSE06 and r²SCAN", "inverted": "DD-r²SCAN and HISS"}, "range_of_λ_among_the_hybrids_as_percent_of_its_mean": 18}, "atoms_in_HSE06": {"orbital_that_takes_the_carrier": "By Löwdin's projections at x = 0.5 and one k-point, which can make like atoms differ, it has 50% on N4 (mostly p), 11% on Ag1 (mostly d) and 6% on N8 (mostly p), and 6% on the half of the atoms that is furthest from the defect.", "bonds_and_near_distances_that_change_most_Å_from_+2_to_+1": ["N6–Ag1 2.446 → 2.541", "N7–Ag1 2.449 → 2.541", "Ga5–N4 2.011 → 1.945", "Ga4–N4 2.012 → 1.946", "Ga6–N9 1.944 → 2.002", "Ga1–Ag1 2.348 → 2.294"], "columns": "atom | place at x = 0, in Å from the defect's middle | move to x = 1, in Å | moments at x = 0 and 1, in μB | Bader charges likewise", "nearest_atoms": ["Ag1 | -0.75 0.43 0.94 | 0.11 -0.07 0.00 | 0.13 0.00 | 0.44 0.33", "Ga1 | 0.43 -0.24 -0.97 | 0.01 0.00 -0.02 | 0.00 0.00 | 1.62 1.62", "N1 | 2.02 -1.16 -0.72 | 0.01 -0.01 -0.02 | 0.00 0.00 | -1.67 -1.68", "N2 | 0.33 1.72 -0.72 | 0.00 0.01 -0.03 | 0.02 0.00 | -1.63 -1.64", "N3 | -1.32 -1.14 -0.72 | -0.01 0.00 -0.03 | 0.02 0.00 | -1.63 -1.64", "N4 | 0.37 -0.21 2.56 | -0.02 0.01 0.10 | 0.54 0.00 | -1.29 -1.61", "N5 | 0.34 -0.19 -3.08 | 0.00 0.00 -0.01 | 0.00 0.00 | -1.73 -1.74", "N6 | -1.26 2.58 1.99 | 0.00 0.01 0.01 | 0.01 0.00 | -1.65 -1.66", "N7 | -2.87 -0.20 1.99 | -0.01 0.00 0.01 | 0.01 0.00 | -1.65 -1.66", "Ga2 | -1.31 2.69 -0.03 | 0.01 -0.03 0.02 | 0.00 0.00 | 1.67 1.67", "Ga3 | -2.99 -0.21 -0.04 | 0.03 0.01 0.02 | 0.00 0.00 | 1.67 1.67", "Ga4 | -1.36 -1.23 2.80 | 0.03 0.03 0.01 | 0.01 0.00 | 1.67 1.67", "Ga5 | 0.39 1.78 2.81 | -0.01 -0.04 0.01 | 0.01 0.00 | 1.67 1.67", "Ga6 | 0.33 -0.19 5.25 | 0.00 0.00 -0.09 | 0.01 0.00 | 1.71 1.73", "N8 | 1.94 -1.12 4.65 | 0.03 -0.02 0.02 | 0.05 0.00 | -1.66 -1.69", "N9 | 0.32 -0.19 7.19 | 0.00 0.00 -0.03 | 0.00 0.00 | -1.68 -1.68"]}, "curves_in_HSE06": {"columns": "x | Q in u½Å | the cell's energy in eV above its own minimum, of Ag_i(+2) | of Ag_i(+1). Brackets mark a point that the curve leaves out, as one charge's electrons are changing their state there or before it, and a dash one that wasn't obtained.", "points": ["-2.75 | -5.62 | 2.599 | 4.738", "-2.02 | -4.13 | 1.400 | 3.116", "-1.33 | -2.71 | 0.602 | 1.877", "-0.65 | -1.32 | 0.143 | 0.955", "0.00 | 0.00 | 0.000 | 0.357", "0.25 | 0.51 | 0.021 | 0.202", "0.50 | 1.02 | 0.083 | 0.090", "0.75 | 1.53 | 0.186 | 0.023", "1.00 | 2.05 | 0.327 | 0.000", "1.62 | 3.32 | (0.808) | 0.144", "2.27 | 4.63 | (1.333) | 0.608", "2.91 | 5.94 | – | 1.411", "3.56 | 7.28 | – | 2.619"]}, "host_crystal": {"primitive_cell_Å": ["3.1839 0.0000 0.0000", "-1.5920 2.7574 0.0000", "0.0000 0.0000 5.1846"], "supercell_matrix": [[3, -1, 1], [-2, -3, 2], [1, -2, -2]], "nearest_image_Å": 12.6, "means_over_directions_in_r²SCAN": {"optical_permittivity": 5.43, "static_permittivity": 9.95, "mean_longitudinal_optical_phonon_meV": 91}, "masses_of_one_band_and_valley_in_HSE06": {"electron": {"density_of_states": 0.2, "harmonic_mean": 0.2}, "hole": {"density_of_states": 1.4, "harmonic_mean": 0.51}}}, "notes_on_the_results": {"notes_with_values_in_HSE06_unless_they_name_another_method": ["In r²SCAN the level lies outside the gap, so one of the two charges would give up its carrier to a band."]}, "run_times": ["HSE06 relaxation and search for lower electronic states in our DFT code, 3 runs (157 atoms): 20 to 27 s each on one H100.", "HSE06 in our DFT code: both charges' relaxations, the points of both curves, and the searches for lower electronic states (157 atoms): 168 s on one H100.", "HSE06 relaxation of the perfect supercell, and band edges in the primitive cell, in our DFT code (156 atoms): 19 s on one H200.", "HSE06 electron–phonon couplings with the band edges in our DFT code (157 atoms): 128 s on one H100.", "DD-r²SCAN in our DFT code: both charges' relaxations, the points of both curves, and the searches for lower electronic states (157 atoms): 207 s on one H100.", "DD-r²SCAN relaxation of the perfect supercell, and band edges in the primitive cell, in our DFT code (156 atoms): 17 s on one H200.", "HISS in our DFT code: both charges' relaxations, the points of both curves, and the searches for lower electronic states (157 atoms): 209 s on one H100.", "HISS relaxation of the perfect supercell, and band edges in the primitive cell, in our DFT code (156 atoms): 28 s on one H200.", "r²SCAN in our DFT code: both charges' relaxations, the points of both curves, and the searches for lower electronic states (157 atoms): 813 s on 32 vCPUs (Intel Xeon).", "r²SCAN relaxation of the perfect supercell, and band edges in the primitive cell, in our DFT code (156 atoms): 12 s on one H200."]}